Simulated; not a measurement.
{"formula": "Sr2Bi4Ti5O18", "space_group": "P1", "property": "relaxed structure and formation energy", "method": {"name": "r²SCAN", "program": "dft", "known_error": "On oxides and halides in our tests, it missed measured formation enthalpies by 0.07 eV per atom and volumes by 1% on average. Its competing phases and elements may have used any of our builds. Put on one zero, their energies agreed within 0.13 meV per atom in nine of ten, but about one magnetic run in fifty ended in another state."}, "notes": ["The values with spin–orbit coupling rest on a further run, with no atom moved. All the others leave it out. In our tests on four compounds of Pb, formation energies lay 0.12 eV per atom below measured enthalpies on average without the coupling, and 0.03 below with it.", "The hull is built from a list of measured and predicted phases of these elements, in the same method. Most of those were relaxed by a learned potential and then loosely by DFT, which in a few left the potential's cell as it was.", "In our tests the cohesive energies of 22 transition metals missed by 0.4 eV per atom on average, and a compound carries its elements' errors in proportion.", "Without spin–orbit coupling, which lowers free atoms of Tl, Pb, Bi and Po, the cohesive energy is too high.", "A label such as Sr1 counts that element's sites, in the structure's order.", "Our list of phases has no other structure of this formula, so none was compared.", "The relaxed crystal is itself among the listed phases, one from the Materials Project."], "caution": "Some of these results are doubtful; see the notes after them.", "structure": {"cell": {"a": 5.473, "b": 5.495, "c": 24.635, "alpha": 96.37, "beta": 90.17, "gamma": 90.63}, "sites": [["Sr", "1a", 0, 0, 0], ["Sr", "1a", -0.0022, 0.1676, 0.3319], ["Sr", "1a", 0.4901, 0.67, 0.3325], ["Sr", "1a", 0.4995, 0.5877, 0.1707], ["Bi", "1a", 0.003, 0.2017, 0.5015], ["Bi", "1a", 0.0184, 0.0428, 0.1633], ["Bi", "1a", 0.0296, 0.8228, 0.7981], ["Bi", "1a", 0.4892, 0.3257, 0.7971], ["Bi", "1a", 0.4978, 0.7007, 0.5015], ["Bi", "1a", 0.5263, 0.4701, 0.9849], ["Bi", "1a", 0.53, 0.7651, 0.6938], ["Bi", "1a", 0.9822, 0.2663, 0.6946], ["Ti", "1a", -0.0025, 0.5399, 0.0857], ["Ti", "1a", 0.01, 0.4591, 0.9124], ["Ti", "1a", 0.4927, 0.9469, 0.9124], ["Ti", "1a", 0.4966, 0.1304, 0.252], ["Ti", "1a", 0.4965, 0.2076, 0.4119], ["Ti", "1a", 0.4989, 0.2897, 0.5828], ["Ti", "1a", 0.5039, 0.0561, 0.086], ["Ti", "1a", 1.0023, 0.7911, 0.583], ["Ti", "1a", 0.9972, 0.7072, 0.4124], ["Ti", "1a", 0.994, 0.6281, 0.2533], ["O", "1a", 0.029, 0.6455, 0.1737], ["O", "1a", 0.0345, 0.4363, 0.8415], ["O", "1a", 0.0505, 0.7975, 0.4928], ["O", "1a", 0.1971, 0.857, 0.0877], ["O", "1a", 0.2189, 0.4613, 0.4059], ["O", "1a", 0.2073, 0.0982, 0.5789], ["O", "1a", 0.2504, 0.2252, 0.9316], ["O", "1a", 0.2305, 0.3968, 0.2589], ["O", "1a", 0.2504, 0.8963, 0.2623], ["O", "1a", 0.2419, 0.079, 0.7469], ["O", "1a", 0.2654, 0.5768, 0.7473], ["O", "1a", 0.2468, 0.7197, 0.9335], ["O", "1a", 0.2818, 0.5969, 0.5786], ["O", "1a", 0.2632, 0.9614, 0.4049], ["O", "1a", 0.2632, 0.3444, 0.0897], ["O", "1a", 0.432, 0.0948, 0.1738], ["O", "1a", 0.4336, 0.2928, 0.4928], ["O", "1a", 0.4596, 0.9207, 0.8414], ["O", "1a", 0.5231, 0.0455, 0.0121], ["O", "1a", 0.5328, 0.1997, 0.3342], ["O", "1a", 0.5598, 0.3459, 0.6541], ["O", "1a", 0.7123, 0.5211, 0.4226], ["O", "1a", 0.7192, 0.8069, 0.0984], ["O", "1a", 0.7366, 0.2251, 0.9251], ["O", "1a", 0.7261, 0.4111, 0.2469], ["O", "1a", 0.7264, 0.0378, 0.5612], ["O", "1a", 0.742, 0.081, 0.7477], ["O", "1a", 0.75, 0.9104, 0.2481], ["O", "1a", 0.7637, 0.5788, 0.7476], ["O", "1a", 0.7393, 0.7111, 0.927], ["O", "1a", 0.7618, 0.5391, 0.5603], ["O", "1a", 0.7627, 0.3, 0.1026], ["O", "1a", 0.7713, 0.0196, 0.4209], ["O", "1a", 0.9386, 0.8423, 0.6544], ["O", "1a", 0.9482, 0.5023, 0.0118], ["O", "1a", 0.9503, 0.6891, 0.3338]], "relaxed_in": "r²SCAN", "before_relaxation": {"source": "a calculated one from the Materials Project", "space_group": "P1", "cell": {"a": 5.508, "b": 5.538, "c": 24.862, "alpha": 96.3, "beta": 90.08, "gamma": 90.32}, "sites": [["Sr", "1a", 0, 0, 0], ["Sr", "1a", 0.0024, 0.1677, 0.3323], ["Sr", "1a", 0.493, 0.6703, 0.3331], ["Sr", "1a", 0.506, 0.5829, 0.17], ["Bi", "1a", 0.0087, 0.1977, 0.5048], ["Bi", "1a", 0.0183, 0.0402, 0.1644], ["Bi", "1a", 0.028, 0.8951, 0.8027], ["Bi", "1a", 0.4696, 0.3929, 0.8028], ["Bi", "1a", 0.4879, 0.6973, 0.5049], ["Bi", "1a", 0.5149, 0.4612, 0.9874], ["Bi", "1a", 0.5263, 0.8431, 0.7001], ["Bi", "1a", 0.9677, 0.3453, 0.7001], ["Ti", "1a", 0.0046, 0.5408, 0.0846], ["Ti", "1a", 0.0058, 0.4662, 0.9136], ["Ti", "1a", 0.4951, 0.9494, 0.9136], ["Ti", "1a", 0.4996, 0.1315, 0.252], ["Ti", "1a", 0.5013, 0.206, 0.4126], ["Ti", "1a", 0.5024, 0.2909, 0.5881], ["Ti", "1a", 0.5074, 0.0549, 0.0862], ["Ti", "1a", 0.9952, 0.7914, 0.5883], ["Ti", "1a", 0.9965, 0.7058, 0.4131], ["Ti", "1a", 0.9983, 0.6275, 0.2532], ["O", "1a", 0.0396, 0.638, 0.1722], ["O", "1a", 0.0516, 0.4271, 0.8425], ["O", "1a", 0.0559, 0.7906, 0.4926], ["O", "1a", 0.2004, 0.8667, 0.0866], ["O", "1a", 0.2141, 0.4556, 0.4052], ["O", "1a", 0.2262, 0.0795, 0.58], ["O", "1a", 0.2444, 0.225, 0.934], ["O", "1a", 0.2453, 0.4066, 0.2593], ["O", "1a", 0.2463, 0.9059, 0.2597], ["O", "1a", 0.2467, 0.1234, 0.7494], ["O", "1a", 0.249, 0.6238, 0.7499], ["O", "1a", 0.2553, 0.7176, 0.9346], ["O", "1a", 0.2691, 0.5797, 0.58], ["O", "1a", 0.2789, 0.9552, 0.4055], ["O", "1a", 0.2863, 0.3615, 0.0839], ["O", "1a", 0.4332, 0.1104, 0.1718], ["O", "1a", 0.4379, 0.2905, 0.4924], ["O", "1a", 0.4431, 0.9283, 0.8425], ["O", "1a", 0.532, 0.0496, 0.0114], ["O", "1a", 0.5384, 0.1958, 0.3332], ["O", "1a", 0.5564, 0.3319, 0.6589], ["O", "1a", 0.7055, 0.5331, 0.4217], ["O", "1a", 0.7196, 0.805, 0.0983], ["O", "1a", 0.7327, 0.2359, 0.9236], ["O", "1a", 0.7407, 0.4025, 0.2459], ["O", "1a", 0.7423, 0.042, 0.5655], ["O", "1a", 0.7467, 0.1254, 0.7533], ["O", "1a", 0.747, 0.9019, 0.2451], ["O", "1a", 0.7485, 0.6252, 0.7532], ["O", "1a", 0.7518, 0.7258, 0.923], ["O", "1a", 0.7528, 0.5419, 0.5652], ["O", "1a", 0.7828, 0.2925, 0.1013], ["O", "1a", 0.7886, 0.0333, 0.4216], ["O", "1a", 0.9404, 0.8311, 0.6591], ["O", "1a", 0.9446, 0.5129, 0.0112], ["O", "1a", 0.9539, 0.6969, 0.333]]}}, "values": {"formation_energy_eV_per_atom": -2.688, "energy_above_hull_meV_per_atom": 3, "cohesive_energy_eV_per_atom": 5.7, "band_gap_eV": 2.67, "gap_is_direct": true, "least_direct_gap_eV": 2.67, "density_g_per_cm3": 6.94, "volume_Å3_per_atom": 12.7, "magnetic_order": "none", "formation_energy_with_spin_orbit_eV_per_atom": -2.622, "band_gap_with_spin_orbit_eV": 2.59, "least_direct_gap_with_spin_orbit_eV": 2.59, "dimensions_of_bonding": 3, "is_polar": true, "nearest_neighbours_Å": {"Ti–O": 1.74, "Bi–O": 2.18, "Sr–O": 2.52}, "neighbours": {"Sr1": "12 O at 2.53 to 3.15 Å [SrO₁₂ cuboctahedron]", "Sr2": "11 O at 2.55 to 3.00 Å [1 more O at 3.21 Å]", "Sr3 and Sr4": "12 O at 2.52 to 3.13 Å [SrO₁₂ cuboctahedron]", "Bi1 and Bi5": "7 O (6 at 2.23 to 2.60 and 1 at 2.97 to 2.98 Å) [more O from 3.08 Å]", "Bi2": "8 O at 2.23 to 2.94 Å [2 more O at 3.10 to 3.17 Å]", "Bi3, Bi6, Bi7 and Bi8": "6 O at 2.18 to 2.61 Å", "Bi4": "6 O at 2.19 to 2.77 Å [1 more O at 3.20 Å]", "Ti1, Ti4, Ti5, Ti7, Ti9 and Ti10": "6 O at 1.82 to 2.19 Å [TiO₆ octahedron, uneven bonds, angles 79 to 100°]", "Ti2 and Ti3": "6 O (5 at 1.74 to 2.05 and 1 at 2.46 Å) [TiO₆ octahedron, uneven bonds, angles 74 to 106°]", "Ti6 and Ti8": "6 O at 1.78 to 2.25 Å [TiO₆ octahedron, uneven bonds, angles 76 to 104°]", "O1 and O4": "2 Ti at 1.98 to 2.19 Å, 1 Bi at 2.23 to 2.25 Å and 2 Sr (1 at 2.60 to 2.61 and 1 at 2.91 to 3.13 Å)", "O2, O18, O21 and O34": "1 Ti at 1.74 to 1.79 Å and 2 Bi at 2.41 to 2.77 Å", "O3 and O31": "2 Ti at 1.94 to 2.24 Å and 2 Bi (1 at 2.23 to 2.30 and 1 at 2.52 to 2.60 Å)", "O5": "2 Ti at 1.82 and 2.09 Å (170° apart), 2 Sr at 2.59 and 2.69 Å and 1 Bi at 2.98 Å", "O6 and O13": "2 Ti at 1.87 to 2.09 Å (156 to 159° apart) and 1 Bi at 2.34 to 2.36 Å", "O7, O12, O22 and O30": "2 Ti at 1.89 to 2.07 Å (149 to 159° apart), 1 Bi at 2.32 to 2.50 Å and 1 Sr at 2.53 to 2.73 Å", "O8": "2 Ti at 1.84 and 2.07 Å (171° apart) and 3 Sr (2 at 2.63 and 1 at 2.91 Å)", "O9": "2 Ti at 1.89 and 2.02 Å (166° apart), 3 Sr (1 at 2.56, 1 at 2.60 and 1 at 3.01 Å) and 1 Bi at 2.94 Å", "O10": "4 Bi (3 at 2.19 to 2.30 and 1 at 2.60 Å)", "O11, O27 and O29": "4 Bi at 2.18 to 2.54 Å", "O14": "2 Ti at 1.84 and 2.03 Å (169° apart), 2 Sr at 2.59 and 2.67 Å and 1 Bi at 2.97 Å", "O15": "2 Ti at 1.83 and 2.07 Å (166° apart), 2 Sr at 2.61 and 3.09 Å and 2 Bi at 2.91 and 3.10 Å", "O16": "2 Ti at 1.95 and 2.19 Å, 1 Bi at 2.29 Å and 2 Sr at 2.74 and 2.81 Å", "O17": "2 Ti at 2.03 and 2.25 Å and 2 Bi at 2.25 and 2.42 Å", "O19 and O35": "2 Ti (1 at 1.82 to 1.83 and 1 at 2.46 Å), 1 Bi at 2.40 to 2.50 Å and 2 Sr at 2.64 to 2.88 Å", "O20 and O36": "2 Ti at 1.92 to 2.03 Å (164 to 165° apart) and 4 Sr at 2.52 to 2.96 Å", "O23 and O33": "2 Ti (1 at 1.86 to 1.87 and 1 at 2.12 to 2.13 Å) (158 to 161° apart), 1 Bi at 2.46 to 2.53 Å and 2 Sr (1 at 2.56 to 2.72 and 1 at 3.13 to 3.15 Å)", "O24": "2 Ti at 2.01 and 2.02 Å, 1 Bi at 2.22 Å and 1 Sr at 2.75 Å", "O25": "2 Ti at 1.87 and 1.99 Å (165° apart) and 3 Sr (1 at 2.53, 1 at 2.74 and 1 at 3.00 Å)", "O26": "2 Ti at 1.90 and 2.15 Å and 2 Bi at 2.36 and 2.55 Å", "O28": "2 Ti at 1.85 and 2.07 Å (169° apart), 1 Bi at 2.72 Å and 3 Sr (1 at 2.72, 1 at 2.80 and 1 at 2.95 Å)", "O32": "2 Ti at 1.91 and 1.95 Å (155° apart), 1 Bi at 2.59 Å and 2 Sr at 2.62 and 3.15 Å"}, "shortest_distances_of_other_pairs_Å": {"Bi–Ti": 3.18, "Sr–Ti": 3.33, "Sr–Bi": 3.67, "Bi–Bi": 3.68, "Ti–Ti": 3.74, "Sr–Sr": 3.84}, "lowest_mixture_of_other_formulas": [{"formula": "Bi4Ti3O12", "space_group": "Pc", "share_of_atoms": 0.655, "formation_energy_eV_per_atom": -2.29, "structure_is_from": "the Materials Project"}, {"formula": "SrTiO3", "space_group": "I4/mcm", "share_of_atoms": 0.345, "formation_energy_eV_per_atom": -3.454, "structure_is_from": "the Materials Project"}], "energy_above_that_mixture_meV_per_atom": 3}, "notes_on_the_results": {"notes": ["DFT reaches this structure both by itself and after a learned potential has taken the relaxation's first steps. No distortion of lower symmetry was looked for, except any that an order of spins or orbitals brings, so the crystal may be unstable against one.", "The crystal's relaxation moved far from the starting structure.", "Through its 11 to 12 O, each Sr shares faces with 0 to 5 Sr, 0 to 2 Bi and 6 to 8 Ti, edges with 1 to 2 Bi and 0 to 2 Ti, and corners with 4 to 12 Sr and 1 to 4 Bi. Through its 6 to 8 O, each Bi shares faces with 0 to 3 Sr and 0 to 3 Ti, edges with 0 to 2 Sr, 0 to 6 Bi and 0 to 3 Ti, and corners with 0 to 3 Sr, 0 to 4 Bi and 1 to 2 Ti. Through its 6 O, each Ti shares faces with 0 to 6 Sr and 0 to 1 Bi, edges with 0 to 1 Sr and 0 to 2 Bi, and corners with 0 to 3 Bi and 5 to 6 Ti (Ti–O–Ti 148 to 171°).", "The formation energy is relative to fcc Sr (ferromagnetic in r²SCAN, unlike the real metal; the moments lower that metal by about 8 meV per Sr atom), rhombohedral Bi, ω-Ti (lower in r²SCAN than its usual form) and O₂ molecules.", "No moments survive from a start with parallel spins.", "The band gap is direct, at Γ. The conduction bands are as low at the zone-boundary point k = (0, 0, 0.5), to within 0.01 eV. Here k is in the reciprocal axes of the conventional cell.", "Without spin–orbit coupling, a wide gap in r²SCAN of an oxide of Bi is typically within about 10% of the measured edge of absorption."]}, "run_times": {"relaxation_and_ground_state": ["The learned potential PET-MAD, first guess at the structure, which DFT may not use (58 atoms): 23 s on 4 vCPUs (Intel Xeon).", "r²SCAN single point (58 atoms, 18 k-points, spin-polarised): 5 s on one H100 GPU.", "r²SCAN single point, 2 runs (58 atoms): 14 s (12 k-points) and 28 s (16 k-points, spin-polarised) on 16 vCPUs (AMD EPYC).", "r²SCAN single point (58 atoms, 60 k-points): 3.4 min on 4 vCPUs (Intel Xeon 6975P-C).", "r²SCAN relaxation (58 atoms, 18 k-points, 11 steps): 8 s on one H100 GPU.", "r²SCAN relaxation (58 atoms, 12 k-points, 13 steps): 4.6 min on 4 vCPUs (Intel Xeon 6975P-C).", "r²SCAN single point with band energies, 2 runs (58 atoms, 18 k-points): 37 s (bands at 14 k-points) and 81 s (bands at 66 k-points) on 16 vCPUs (AMD EPYC).", "r²SCAN+SOC single point with band energies (58 atoms, 12 k-points, bands at 12 k-points): 97 s on 16 vCPUs (AMD EPYC).", "Together these used 1.7 vCPU-hours and 13 s of an H100."]}}